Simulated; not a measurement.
{"reaction": "[Co(H₂O)₆]²⁺ + C₂H₂O₂S²⁻ ⇌ [Co(C₂H₂O₂S)(H₂O)₄] + 2 H₂O", "what": "Binding of C₂H₂O₂S²⁻, to give Co(II) with 1 × thioglycolate, at a net charge of 0", "ligand": {"name": "thioglycolate", "as_a_neutral_molecule": "C₂H₄O₂S", "SMILES_without_its_movable_protons,_and_with_its_donors_numbered": "[S-:1]CC([O-:2])=[O:3]"}, "about": "An equilibrium in water at 25 °C and infinite dilution, of the sort that decides what wet etches, cleans and polishes dissolve and keep in solution. A complex here has one central atom, and is given in its lowest form found, with whatever number of bound waters that has. Ions and ligands are crossed to fill series, so many of these species would really precipitate, polymerise or react further, or form too slowly to be seen, and none of that is considered.", "series": ["Binding of C₂H₂O₂S²⁻, to give M(II) with 1 × thioglycolate, at a net charge of 0", "Binding of L, with a charge of −2, to give Co(II) with 1 × L, at a net charge of 0", "Binding of C₂H₂O₂S²⁻, to give Co(II) with n × thioglycolate, at a net charge of +2 − 2n"], "method": {"solvent": "There are two models of the water, both inside a continuum. The fuller one gives each solute 12 explicit outer waters, beyond any that are bound to its centre. The other has no outer waters. The continuum has no hydrogen bonds, and hydrates small or highly charged ions too weakly, so without outer waters a reaction that neutralises charge is often too favourable by many powers of ten.", "structures": "The learned potential OrbMol-v2, with a cheap continuum and corrections from DFT, searched the number of bound waters, the donors, the protons' places, the shape and the conformation. The lowest forms were then relaxed in B3LYP-D4 by PySCF, in C-PCM water with SMD's radii, with def2-SVP on H to F, def2-TZVP on heavier atoms (less the main groups' f functions), and diffuse functions on N, chalcogens and halogens. They were ranked by their free energy in ωB97M-V, the main method, less 8 kJ/mol for each bound water, which is our estimate of its gain from outer waters. The lowest was given outer waters, as were any close second and any likely form with one or two more bound waters, which may last only among outer ones. The lowest of those was then taken, by that method and the potential's vibrations, or by DFT's own where those were in doubt. It's used in every method. The model with no outer waters uses the form from which that cluster was begun, which needn't be its own lowest. Except under its clusters, a species is described below as it is with no outer waters.", "outer_waters": "The learned potential searched about 250 arrangements of the outer waters on that form, and B3LYP-D4 relaxed the whole of the likeliest cluster in which the solute keeps its protons and ligands. Its vibrations are from one-sided differences of DFT's forces, less the potential's estimate of their anharmonic error. A solute X has the chemical potential of X(H₂O)₁₂, less that of (H₂O)₁₂ at a twelfth of the liquid's concentration. One minimum so stands for the liquid's many arrangements. Bound waters may come off as it relaxes, which leaves more than 12 outer ones, and those further ones are subtracted at water's own chemical potential. The solute's conformation isn't searched again among the waters, so it may keep an inner hydrogen bond that they would really open. A free ligand, or an ion with only water's ligands, usually has the mean of two or three independent searches. Any CCSD(T) value with outer waters is ωB97M-V's, plus what CCSD(T) changes in the reaction without them, in which each proton is for this counted as H₃O⁺ less H₂O. There is none if a species has another form among the waters.", "free_energies": "All methods share the terms for nuclear motion: a rigid rotor with B3LYP-D4's unscaled harmonic vibrations, from differences of its forces, with Grimme's free-rotor entropy for modes under about 100 cm⁻¹. Small imaginary wavenumbers, which waters' nearly free turns often give, count as real. The terms include the spin's multiplicity and the symmetry number, which for a complex and its clusters is that of its donors on the nearest ideal polyhedron, halved if it's chiral and its ligand isn't. A linear complex has the whole molecule's, if that is larger. Other forms, conformers and orbital degeneracy aren't counted. Solutes are at 1 mol/L, and water is the pure liquid.", "energies": "Final energies are single points by PySCF, in the def2-TZVPD basis with density fitting, in SMD's continuum of water at 25 °C, with SMD18's radii for Br and I and at least 2 Å for each metal. Elements past Kr have def2's scalar-relativistic core potentials, and there is no other relativity, no spin–orbit coupling and no counterpoise correction. The second continuum is C-PCM, with 1.2 times the van der Waals radii (1.32 Å for H, and at least 2.4 Å for metals) and no surface tensions. The values in a vacuum are on the same structures. There most ions with two or more negative charges don't bind their last electrons, which only the basis holds in. Open shells are unrestricted. Several fillings of the centre's open shell were tried where its levels lie close.", "water": "With outer waters, a water molecule's chemical potential is the step from (H₂O)₁₂ to (H₂O)₁₃, by the means of about 16 searches of each. Without them, it's that of one molecule in the continuum, at 55.34 mol/L.", "properties": "Charges, spins and Wiberg's bond orders are of ωB97M-V's orbitals in SMD, in intrinsic atomic orbitals that are built on the free atoms' Hartree–Fock orbitals. The frontier levels are that calculation's too, where the lowest empty one is often a diffuse state, and the dipole is about the centre of mass.", "tests": "Of 464 species that were searched again with twice the starts, 13 came out over 14 kJ/mol lower with outer waters, which is 2.5 powers of ten in a constant, and 13 as much higher. The largest fall was 25 kJ/mol. Of 925 searches of outer waters on ions that had several, 1 ended over 25 kJ/mol above their middle one, or the lower of two. Such a stray is left out, but wouldn't be noticed in a complex with a ligand, which nearly always has only one. In 189 reactions with no outer waters, ωB97M-V/def2-QZVPPD was 2.9 kJ/mol from the main method on average (4.2% of their free energies' mean size). In 189 reactions with no outer waters, ωB97M-V by Psi4 was 0.9 kJ/mol from the main method on average (1.3% of their free energies' mean size).", "runs": "The runs below include those on rival forms, whose warnings needn't apply to the forms that are used."}, "results": [{"model": "with 12 outer waters", "equation": "[Co(H₂O)₆]²⁺ + C₂H₂O₂S²⁻ ⇌ [Co(C₂H₂O₂S)(H₂O)₄] + 2 H₂O", "known_error": "Against 553 binding constants that were measured, or follow from measured constants, ωB97M-V's values with 12 outer waters were 2.5 powers of ten off on average (50% of their mean size), with a mean error of +1.8. The other methods' average misses were: PBE0-D3(BJ) 3.3, r²SCAN-D4 2.9, CCSD(T) 2.5 (on 131). Between like-charged cases that differ only in the ion or the ligand, the 2741 changes were off by 67% of their measured mean size, and 92% of the 1754 of a power of ten or more had the right sign. Within one oxidation state, the 2708 changes were off by 67% of their measured mean size, and 92% of the 1736 of a power of ten or more had the right sign. The check of ωB97M-V, whose marks were 2 powers of ten, 50% and 85%, was missed. For the 172 with a ligand that we class, like this one, as binding by two donors, the mean error was +2.3, with a standard deviation of 1.8. For the 77 with this case's charges, the mean error was +2.1, with a standard deviation of 2.1. For the 52 with this ion, the mean error was +2.8, with a standard deviation of 2.4. For the 3 with this ligand, the mean error was +0.9.", "scatter": "Independent searches of one solute's outer waters scatter by about 6 kJ/mol, which here is a standard deviation of about 1.3 in the value.", "log₁₀ K of binding": {"ωB97M-V": 9.3, "PBE0-D3(BJ)": 10.9, "r²SCAN-D4": 11.0}, "agreement": "The 3 methods agree in sign, and span 1.7, or 18% of ωB97M-V's value. They share the structures and the model of the water, whose errors aren't in that spread."}, {"model": "with no outer waters", "equation": "[Co(H₂O)₆]²⁺ + C₂H₂O₂S²⁻ ⇌ [Co(C₂H₂O₂S)(H₂O)₄] + 2 H₂O", "known_error": "Against 553 binding constants that were measured, or follow from measured constants, ωB97M-V's values with no outer waters were 9.3 powers of ten off on average (185% of their mean size), with a mean error of +9.3. The other methods' average misses were: PBE0-D3(BJ) 10.0, r²SCAN-D4 10.1, LC-ωPBE-D3(BJ) 10.4, CCSD(T) 9.1 (on 188). Between like-charged cases that differ only in the ion or the ligand, the 2741 changes were off by 121% of their measured mean size, and 93% of the 1754 of a power of ten or more had the right sign. Within one oxidation state, the 2708 changes were off by 120% of their measured mean size, and 93% of the 1736 of a power of ten or more had the right sign. The check of ωB97M-V, whose marks were 2 powers of ten, 50% and 85%, was missed. For the 172 with a ligand that we class, like this one, as binding by two donors, the mean error was +9.8, with a standard deviation of 4.6. For the 77 with this case's charges, the mean error was +10.2, with a standard deviation of 3.4. For the 52 with this ion, the mean error was +7.8, with a standard deviation of 5.1. For the 3 with this ligand, the mean error was +14.3.", "log₁₀ K of binding": {"ωB97M-V": 21.4, "PBE0-D3(BJ)": 22.9, "r²SCAN-D4": 24.1, "LC-ωPBE-D3(BJ)": 23.9}, "agreement": "The 4 methods agree in sign, and span 2.7, or 13% of ωB97M-V's value. They share the structures and the model of the water, whose errors aren't in that spread.", "in_another_continuum": {"ωB97M-V in C-PCM": 24.0}}], "free_energy's_parts_kJ_per_mol": {"ωB97M-V energy in a vacuum": -1616.9, "ωB97M-V SMD solvation": 1513.0, "B3LYP-D4 nuclear motion, with spin and symmetry": -18.1, "total with no outer waters": -122.0, "ωB97M-V change to the model with outer waters": 68.9, "total with 12 outer waters": -53.1}, "species": [{"species": "[Co(H₂O)₆]²⁺", "spin": "quartet", "spins_tried": ["quartet"], "ωB97M-V_⟨S²⟩": 3.754, "coordination_number": 6, "shape": "octahedral", "bonds_to_the_centre": [{"donor": "H₂O", "B3LYP-D4_lengths_Å": [2.112, 2.113, 2.113, 2.126, 2.126, 2.126], "ωB97M-V_bond_orders": [0.16, 0.16, 0.16, 0.16, 0.16, 0.16]}], "ωB97M-V_charges_e": {"Co": 1.44, "H₂O, on average": 0.09}, "ωB97M-V_spin_on_the_centre": 2.8, "most_positive_proton": {"on": "O", "ωB97M-V_charge_e": 0.436, "B3LYP-D4_bond_length_Å": 0.971}, "ωB97M-V_levels_eV": {"highest filled": -10.672, "lowest empty": 0.311}, "ωB97M-V_dipole_D": 8.37, "ωB97M-V_SMD_solvation_energy_kJ_per_mol": -928.8, "B3LYP-D4_zero_point_energy_kJ_per_mol": 384.8, "B3LYP-D4_symmetric_stretch_of_the_bonds_to_the_centre_cm⁻¹": 346, "symmetry_number": 24, "searched": {"relaxations by the learned potential": 396, "constitutions ranked by DFT": 13, "forms that DFT began to relax": 12}, "other_forms": [{"form": "[Co(H₂O)₅]²⁺", "spin": "quartet", "shape": "trigonal bipyramidal", "donors": {"H₂O": 5}, "free_energy_above_it_with_no_outer_waters_kJ_per_mol": {"ωB97M-V": 27.5, "PBE0-D3(BJ)": 23.6, "r²SCAN-D4": 29.8, "LC-ωPBE-D3(BJ)": 21.7}}], "its_clusters_with_outer_waters": [{"hydrogen_bonds_given_to_the_outer_waters": 12, "hydrogen_bonds_taken_from_them": 6, "ωB97M-V_charge_on_them_e": 0.52, "B3LYP-D4_bonds_to_the_centre_Å": {"H₂O": [2.138, 2.142, 2.143, 2.153, 2.156, 2.156]}, "ωB97M-V_chemical_potential_less_that_with_no_outer_waters_kJ_per_mol": -12.3}, {"hydrogen_bonds_given_to_the_outer_waters": 12, "hydrogen_bonds_taken_from_them": 3, "ωB97M-V_charge_on_them_e": 0.63, "B3LYP-D4_bonds_to_the_centre_Å": {"H₂O": [2.072, 2.134, 2.137, 2.148, 2.15, 2.172]}, "ωB97M-V_chemical_potential_less_that_with_no_outer_waters_kJ_per_mol": -23.4}, {"hydrogen_bonds_given_to_the_outer_waters": 12, "hydrogen_bonds_taken_from_them": 4, "ωB97M-V_charge_on_them_e": 0.59, "B3LYP-D4_bonds_to_the_centre_Å": {"H₂O": [2.073, 2.13, 2.151, 2.156, 2.162, 2.167]}, "ωB97M-V_chemical_potential_less_that_with_no_outer_waters_kJ_per_mol": -14.9}]}, {"species": "C₂H₂O₂S²⁻", "spin": "singlet", "ωB97M-V_most_negative_donor's_charge_e": -0.82, "ωB97M-V_levels_eV": {"highest filled": -6.967, "lowest empty": 1.146}, "ωB97M-V_dipole_D": 4.04, "ωB97M-V_SMD_solvation_energy_kJ_per_mol": -879.8, "B3LYP-D4_zero_point_energy_kJ_per_mol": 104.7, "symmetry_number": 1, "searched": {"relaxations by the learned potential": 132, "constitutions ranked by DFT": 1, "forms that DFT began to relax": 2}, "its_clusters_with_outer_waters": [{"hydrogen_bonds_given_to_the_outer_waters": 0, "hydrogen_bonds_taken_from_them": 9, "ωB97M-V_charge_on_them_e": -0.71, "ωB97M-V_chemical_potential_less_that_with_no_outer_waters_kJ_per_mol": -62.3}, {"hydrogen_bonds_given_to_the_outer_waters": 0, "hydrogen_bonds_taken_from_them": 9, "ωB97M-V_charge_on_them_e": -0.73, "ωB97M-V_chemical_potential_less_that_with_no_outer_waters_kJ_per_mol": -64.8}, {"hydrogen_bonds_given_to_the_outer_waters": 0, "hydrogen_bonds_taken_from_them": 8, "ωB97M-V_charge_on_them_e": -0.7, "ωB97M-V_chemical_potential_less_that_with_no_outer_waters_kJ_per_mol": -62.7}]}, {"species": "[Co(C₂H₂O₂S)(H₂O)₄]", "spin": "quartet", "spins_tried": ["quartet"], "ωB97M-V_⟨S²⟩": 3.756, "coordination_number": 6, "shape": "octahedral", "opposite_each_other": ["H₂O and H₂O", "H₂O and carboxyl O of C₂H₂O₂S", "H₂O and thiol S of C₂H₂O₂S"], "bonds_to_the_centre": [{"donor": "carboxyl O of C₂H₂O₂S", "B3LYP-D4_lengths_Å": [2.087], "ωB97M-V_bond_orders": [0.19]}, {"donor": "thiol S of C₂H₂O₂S", "B3LYP-D4_lengths_Å": [2.323], "ωB97M-V_bond_orders": [0.43]}, {"donor": "H₂O", "B3LYP-D4_lengths_Å": [2.187, 2.2, 2.205, 2.234], "ωB97M-V_bond_orders": [0.12, 0.13, 0.12, 0.12]}], "ωB97M-V_charges_e": {"Co": 1.32, "C₂H₂O₂S": -1.61, "H₂O, on average": 0.07}, "ωB97M-V_spin_on_the_centre": 2.75, "most_positive_proton": {"on": "O", "ωB97M-V_charge_e": 0.43, "B3LYP-D4_bond_length_Å": 0.971}, "ωB97M-V_levels_eV": {"highest filled": -7.917, "lowest empty": 0.532}, "ωB97M-V_dipole_D": 20.38, "ωB97M-V_SMD_solvation_energy_kJ_per_mol": -234.0, "B3LYP-D4_zero_point_energy_kJ_per_mol": 363.4, "symmetry_number": 1, "searched": {"relaxations by the learned potential": 176, "constitutions ranked by DFT": 32, "forms that DFT began to relax": 9}, "other_forms": [{"form": "[Co(C₂H₂O₂S)(H₂O)₂]", "spin": "quartet", "shape": "tetrahedral", "donors": {"thiol S of C₂H₂O₂S": 1, "carboxyl O of C₂H₂O₂S": 1, "H₂O": 2}, "free_energy_above_it_with_no_outer_waters_kJ_per_mol": {"ωB97M-V": 3.6, "PBE0-D3(BJ)": -6.7, "r²SCAN-D4": 1.6, "LC-ωPBE-D3(BJ)": -8.4}}, {"form": "[Co(C₂H₂O₂S)(H₂O)₅]", "spin": "quartet", "shape": "octahedral", "donors": {"thiol S of C₂H₂O₂S": 1, "H₂O": 5}, "free_energy_above_it_with_no_outer_waters_kJ_per_mol": {"ωB97M-V": 32.8, "PBE0-D3(BJ)": 29.9, "r²SCAN-D4": 26.5, "LC-ωPBE-D3(BJ)": 37.3}}], "B3LYP-D4_harmonic_wavenumbers_cm⁻¹": "69i 42 46 66 85 91 107 114 124 127 128 133 142 168 196 204 239 255 282 297 339 389 393 408 423 433 493 503 522 530 563 702 779 894 928 1157 1230 1388 1402 1575 1578 1578 1581 1583 3039 3106 3749 3753 3755 3756 3823 3828 3831 3832", "B3LYP-D4_atoms_Å": "Co 0.000 0.000 0.000; S -0.215 -1.960 -1.227; C -0.264 -3.013 0.274; C 0.503 -2.463 1.480; O 0.728 -1.206 1.539; O 0.848 -3.267 2.377; H -1.308 -3.141 0.609; H 0.120 -4.017 0.046; O -0.762 1.427 -1.498; O 1.958 0.659 -0.757; O 0.209 1.757 1.286; O -2.005 -0.097 0.980; H -1.410 1.027 -2.100; H 2.456 -0.109 -1.079; H -2.698 -0.310 0.335; H 0.245 1.540 2.232; H 1.838 1.221 -1.540; H -1.222 2.187 -1.107; H 1.022 2.258 1.111; H -2.282 0.746 1.374", "its_clusters_with_outer_waters": [{"hydrogen_bonds_given_to_the_outer_waters": 8, "hydrogen_bonds_taken_from_them": 6, "ωB97M-V_charge_on_them_e": 0.11, "B3LYP-D4_bonds_to_the_centre_Å": {"carboxyl O of C₂H₂O₂S": [2.048], "thiol S of C₂H₂O₂S": [2.437], "H₂O": [2.109, 2.196, 2.2, 2.208]}, "ωB97M-V_chemical_potential_less_that_with_no_outer_waters_kJ_per_mol": -29.4}], "the_first_cluster's_B3LYP-D4_atoms_Å": "Co 0.000 0.000 0.000; S -0.158 -1.639 -1.796; C 0.718 -2.968 -0.889; C 1.288 -2.589 0.479; O 0.956 -1.493 1.026; O 2.068 -3.410 1.030; H 0.028 -3.809 -0.715; H 1.545 -3.362 -1.498; O -0.828 1.635 -1.043; O 1.957 0.831 -0.596; O 0.141 1.292 1.776; O -1.923 -0.581 0.886; H -1.010 1.452 -1.998; H 2.725 0.489 -0.064; H -2.578 -0.885 0.218; H 0.736 0.908 2.473; H 2.154 0.630 -1.542; H -1.674 2.009 -0.702; H 0.597 2.115 1.492; H -2.336 0.156 1.398; O -4.059 0.729 -2.319; H -3.888 -0.182 -1.973; H -4.926 0.697 -2.751; O 2.187 -0.030 -3.191; H 1.430 -0.615 -2.928; H 1.812 0.580 -3.846; O -1.645 1.165 -3.602; H -2.564 0.983 -3.294; H -1.342 0.334 -3.997; O 3.382 -1.840 2.799; H 2.904 -2.506 2.232; H 4.054 -2.331 3.294; O -2.595 1.713 2.208; H -2.896 2.121 1.368; H -1.614 1.756 2.173; O -1.624 -2.944 2.363; H -2.519 -3.137 2.678; H -1.714 -2.095 1.874; O -3.252 -1.641 -1.268; H -2.321 -1.845 -1.556; H -3.724 -2.487 -1.248; O 4.082 0.134 0.942; H 4.069 0.940 1.502; H 3.893 -0.598 1.572; O -3.355 2.528 -0.361; H -3.744 1.928 -1.044; H -3.570 3.429 -0.645; O 1.784 3.231 0.670; H 1.587 4.047 0.187; H 1.894 2.518 -0.005; O 1.945 0.451 3.641; H 2.589 1.151 3.397; H 2.395 -0.387 3.399; O 3.625 2.410 2.520; H 3.034 2.893 1.895; H 4.248 3.064 2.870"}], "run_times": ["a search by a learned potential (OrbMol-v2, with a cheap continuum), with single points by B3LYP-D4 in C-PCM water in PySCF, 4 runs (3 to 22 atoms): 18 to 286 s each on 8 vCPUs (AMD EPYC).", "relaxation of the likeliest forms by B3LYP-D4 in C-PCM water, in PySCF, 2 runs (22 atoms): 819 to 1,046 s each on 8 vCPUs (AMD EPYC, Intel Xeon).", "a search by a learned potential (OrbMol-v2, with a cheap continuum), with single points and forces by B3LYP-D4 in C-PCM water in PySCF, 2 runs (22 to 23 atoms): 264 to 1,205 s each on 8 vCPUs (AMD EPYC, Intel Xeon).", "relaxation of the likeliest forms by B3LYP-D4 in C-PCM water, in PySCF, 2 runs (3 to 7 atoms): 17 to 64 s each on 4 vCPUs (AMD EPYC).", "vibrations by B3LYP-D4 in C-PCM water, in PySCF, 2 runs (3 to 7 atoms): 5 to 63 s each on 4 vCPUs (AMD EPYC).", "def2-TZVPD single points in PySCF, in four functionals in SMD water, and in ωB97M-V also in C-PCM and a vacuum, 11 runs (3 to 23 atoms): 11 to 1,640 s each on 4 vCPUs (AMD EPYC).", "vibrations by B3LYP-D4 in C-PCM water, in PySCF, 5 runs (14 to 23 atoms): 251 to 990 s each on 16 vCPUs (AMD EPYC, Intel Xeon).", "a search of outer waters by a learned potential (OrbMol-v2, with a cheap continuum), 7 runs (43 to 56 atoms): 372 to 971 s each on 32 vCPUs (AMD EPYC, Intel Xeon).", "relaxation with outer waters by B3LYP-D4 in C-PCM water, in PySCF, 6 runs (43 to 55 atoms): 437 to 1,806 s each on 16 vCPUs (AMD EPYC, Intel Xeon).", "vibrations with outer waters by B3LYP-D4 in C-PCM water, in PySCF, 16 runs (43 to 56 atoms): 1,373 to 2,268 s each on 32 vCPUs (AMD EPYC, Intel Xeon).", "def2-TZVPD single points in PySCF, in three functionals in SMD water, 6 runs (43 to 55 atoms): 531 to 1,709 s each on 16 vCPUs (AMD EPYC).", "relaxation of the likeliest forms by B3LYP-D4 in C-PCM water, in PySCF, 2 runs (23 atoms): 493 to 1,693 s each on 16 vCPUs (AMD EPYC).", "relaxation with outer waters by B3LYP-D4 in C-PCM water, in PySCF (56 atoms): 1,428 s on 32 vCPUs (AMD EPYC).", "def2-TZVPD single points in PySCF, in three functionals in SMD water (56 atoms): 1,182 s on 32 vCPUs (AMD EPYC)."]}